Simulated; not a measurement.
{"formula": "Mg4CdTe5", "space_group": "P3m1", "property": "surface energy and band edges", "of": {"face": "(1 0 -1 1)", "terminations": ["Te, with Mg at 0.29 Å, Te at 0.79 Å, Mg at 1.09 Å and Cd at 1.21 Å beneath it as cut", "Te, with Mg at 0.49 Å, Te at 0.78 Å, Mg at 1.27 Å, Mg at 1.41 Å, Te at 1.56 Å, Te at 1.70 Å and Mg at 2.05 Å beneath it as cut"]}, "method": {"name": "r²SCAN+rVV10 on a slab", "program": "dft"}, "notes": ["The cut isn't flat, but goes round some atoms.", "The cut breaks 4.7 Mg–Te (2.78 to 2.79 Å) and 1.8 Cd–Te (2.82 to 2.83 Å) bonds per nm², for the two new faces together.", "The slab's two sides differ, so its energy and stress are their means, and any pair of numbers is in the order of the terminations.", "The slab is bare and stoichiometric. A learned potential (PET-OMat) chose its cut.", "The values leave out spin–orbit coupling.", "The remaining notes are on the crystal's structure and ground state.", "The gap in r²SCAN+rVV10 is typically 20 to 30% too narrow, by our tests.", "With spin–orbit coupling a gap in r²SCAN+rVV10 is usually too narrow, so it needn't be nearer the real one than the gap without."], "caution": "Some of these results are doubtful; see the notes after them.", "structure": {"cell": {"a": 4.57, "c": 37.234}, "sites": [["Mg", "1a", 0, 0, 0], ["Mg", "1a", 0, 0, 0.199], ["Mg", "1a", 0, 0, 0.3981], ["Mg", "1a", 0, 0, 0.5997], ["Mg", "1a", 0, 0, 0.8012], ["Mg", "1b", "1/3", "2/3", 0.0995], ["Mg", "1b", "1/3", "2/3", 0.2986], ["Mg", "1b", "1/3", "2/3", 0.9005], ["Cd", "1b", "1/3", "2/3", 0.498], ["Cd", "1b", "1/3", "2/3", 0.6995], ["Te", "1a", 0, 0, 0.124], ["Te", "1a", 0, 0, 0.323], ["Te", "1a", 0, 0, 0.5247], ["Te", "1a", 0, 0, 0.7261], ["Te", "1a", 0, 0, 0.925], ["Te", "1b", "1/3", "2/3", 0.0245], ["Te", "1b", "1/3", "2/3", 0.2235], ["Te", "1b", "1/3", "2/3", 0.4221], ["Te", "1b", "1/3", "2/3", 0.6236], ["Te", "1b", "1/3", "2/3", 0.8254]], "relaxed_in": "r²SCAN+rVV10", "starting_structure": "a calculated one from the Alexandria database", "slab": {"atoms": 100, "thickness_A": 19.7, "surface_cell": {"a": 4.57, "b": 37.51, "gamma": 86.5}}}, "values": {"mean_surface_energy_J_per_m2": null, "ionisation_energy_eV": null, "electron_affinity_eV": null}, "ground_state": {"method": "r²SCAN+rVV10", "program": "dft", "energy_above_hull_meV_per_atom": 1, "magnetic_order": "none"}, "notes_on_the_results": {"notes": ["As cut, the slab has an electric field inside, from a polar cut or from charge that passes between its sides, and it wasn't relaxed. Another termination of this face needn't have one. Such a field tilts a slab's levels, and makes its energy depend on its thickness. So its figures are unreliable, and none is given as a value.", "The remaining notes are on the crystal's structure and ground state.", "The ground state's band edges weren't searched for again with spin–orbit coupling, so its gap with that may be too wide."], "on_the_method": {"known_error": "None applies, since it gives no value."}}, "run_times": {"this_property": ["The learned potential PET-OMat, first guess at the structure, which DFT may not use (20 atoms): 11 s on 4 vCPUs (AMD EPYC).", "The learned potential PET-OMat, screening and relaxations of candidate slabs, 4 runs (at most 128 atoms): from 51 s (1 face) to 11 min (15 faces) on 16 vCPUs, summing to 16 min.", "r²SCAN+rVV10 single point, 11 runs: from 27 s (60 atoms, 3 k-points, cell with vacuum) to 9.0 min (100 atoms, 24 k-points, cell with vacuum) on 16 vCPUs (AMD EPYC), summing to 38 min.", "r²SCAN+rVV10 single point, 2 runs (20 atoms, 35 k-points): 56 to 81 s each on 4 vCPUs (AMD EPYC).", "r²SCAN+rVV10 single point, 3 runs (20 atoms): from 36 s (33 k-points) to 1.9 min (63 k-points) on 4 vCPUs, summing to 3.2 min.", "r²SCAN+rVV10 single point (60 atoms, 5 k-points, cell with vacuum): 5 s on one H100 GPU.", "r²SCAN+rVV10 single point, 2 runs (cell with vacuum): 74 s (60 atoms, 7 k-points) and 78 s (100 atoms, 3 k-points) on 16 vCPUs (AMD EPYC).", "r²SCAN+rVV10 relaxation in a fixed cell, 2 runs (cell with vacuum): 69 s (60 atoms, 4 k-points, 5 steps) and 3.0 min (100 atoms, 3 k-points, 4 steps) on 16 vCPUs (AMD EPYC).", "r²SCAN+rVV10 relaxation in a fixed cell (60 atoms, 4 k-points, cell with vacuum, 7 steps): 8 s on one H100 GPU.", "r²SCAN+rVV10 relaxation in a fixed cell, 2 runs (cell with vacuum): 2.9 min (100 atoms, 4 k-points, 5 steps) and 3.9 min (160 atoms, 3 k-points, 4 steps) on 16 vCPUs (AMD EPYC).", "r²SCAN+rVV10 single point with band energies, 2 runs (cell with vacuum): 6.0 min (100 atoms, 5 k-points, bands at 13 k-points) and 13 min (160 atoms, 3 k-points, bands at 11 k-points) on 16 vCPUs (AMD EPYC).", "r²SCAN+rVV10 single point with band energies (20 atoms, 25 k-points, bands at 1 k-point): 21 s on 4 vCPUs (AMD EPYC).", "HSE06 single point (20 atoms, 25 k-points): 45 s on 16 vCPUs (Intel Xeon).", "HSE06 single point, 2 runs (cell with vacuum): 3.5 min (60 atoms, 3 k-points) and 7.5 min (100 atoms, 2 k-points) on 16 vCPUs (AMD EPYC).", "Together these used 27 vCPU-hours and 13 s of an H100.", "These runs were for 4 cuts of its faces together."]}}